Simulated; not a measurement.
{"formula": "CaMnTe2", "space_group": "P-3m1", "property": "magnetic ordering temperature, exchange couplings and magnons", "method": {"name": "r²SCAN+rVV10 fit to collinear orders' energies, with a classical Monte Carlo", "program": "The DFT code and UppASD 6.0.2", "known_error": "On insulators in our tests, it came within a quarter of the measured ordering temperature for 8 of 17, and was mostly too high."}, "notes": ["These values belong to the calculated collinear order, which may well not be the real one, and another order would have others.", "The couplings are from the energies of collinear orders, with the relaxed crystal held. 16 runs were made, in cells of up to 16 atoms. The k-meshes have 24 to 54 points.", "The Curie–Weiss temperature is much rougher than an ordering temperature, and can have the wrong sign where couplings compete.", "With the same couplings, quantum spins S would have mean-field and Curie–Weiss temperatures (S + 1)/S times as large as these classical ones.", "For Cr, Mn, Fe and Ni, r²SCAN's couplings are about 1.2 to 2.2 times too strong (judging by Alaei et al., arXiv:2504.15764). Classical spins order too low, which partly hides that in the temperature.", "The values leave out spin–orbit coupling.", "The remaining notes are on the crystal's structure and ground state.", "Without a U, the gap in r²SCAN+rVV10 of a compound with moments on an open d shell can be several times too narrow.", "r²SCAN+rVV10 can choose the wrong magnetic order, or give one to a crystal that really has none."], "caution": "Some of these results are doubtful; see the notes after them.", "structure": {"cell": {"a": 4.265, "c": 7.151}, "sites": [["Ca", "1a", 0, 0, 0], ["Mn", "1b", 0, 0, 0.5], ["Te", "2d", "1/3", "2/3", 0.2749]], "relaxed_in": "r²SCAN+rVV10", "starting_structure": "a calculated one from the Alexandria database"}, "values": {"neel_temperature_K": null}, "ground_state": {"method": "r²SCAN+rVV10", "program": "dft", "energy_above_hull_meV_per_atom": 60, "magnetic_order": "antiferromagnetic"}, "notes_on_the_results": {"notes": ["The fit is too poor for any of the figures below to be given as a value. Such a misfit comes from couplings of more than two spins, from orbitals that are filled differently in different orders, or from longer couplings than could be fitted.", "They are fitted to E = −Σ J e·e over pairs of unit vectors, so a positive J favours parallel spins. There are 5 couplings, out to 8.5 Å, which take in those of longer bonds. Of the couplings, 1 is too small to tell from none, and taken as none. The fit misses the energies by 0.78 meV per spin, where those energies span 11 meV per spin. The spins are Mn 5.0 μB, by the orders' net moments.", "The chief couplings in meV, each with the first atom's number of such neighbours and how their spins lie: Mn–Mn −0.85 (2 at 7.15 Å, opposed), −0.61 (6 at 7.39 Å, 33% opposed), −0.45 (12 at 8.33 Å, 33% opposed), −0.90 (6 at 8.53 Å, 67% opposed).", "All of one atom's couplings add up to: Mn +0.48 meV. In such a sum each counts as positive where it favours this order. In the model, parallel spins lie 8.3 meV per spin above this order, with the structure held.", "Cooled in UppASD, the model ends in a spiral or canted state, 3.2 meV per spin below this order. That gain is 93.1% of the cooled state's energy. In that state the Mn–Mn pairs at 7.39 Å that are parallel in this order have a mean cosine of −0.45, and the Mn–Mn pairs at 8.33 Å that are parallel in this order have a mean cosine of −0.34.", "In a classical Monte Carlo (UppASD) the cooled state orders at 16 K, against 27 K in mean field. That state isn't the collinear order that was calculated. The Curie–Weiss temperature is −63 K for these classical spins."]}, "run_times": {"this_property": ["r²SCAN+rVV10 single point, 10 runs (16 atoms, spin-polarised): from 6 s (24 k-points) to 13 s (36 k-points) on 16 vCPUs (AMD EPYC), summing to 91 s.", "r²SCAN+rVV10 single point, 6 runs (8 atoms, spin-polarised): from 8 s (54 k-points) to 14 s (48 k-points) on 4 vCPUs (AMD EPYC), summing to 65 s.", "UppASD, classical Heisenberg Monte Carlo temperature scan with the model's ground state (4 spins and 52 couplings per cell, supercells of some thousands of spins): 36 s on 16 vCPUs (AMD EPYC).", "Together these used 38 vCPU-minutes."]}}